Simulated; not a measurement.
{"formula": "LaCo4B", "space_group": "P6/mmm", "property": "Bader charges", "method": {"name": "r²SCAN, with Bader's analysis of the density", "program": "our DFT code", "known_error": "In our tests on over 100 crystals, our DFT code's and VASP's mean charges of an element differed by 0.01 e in the median, and by about 0.3 e at most, in perchlorates, where our DFT code's match a calculation with all the electrons."}, "notes": ["A Bader charge is not an oxidation state: in a salt it's usually smaller, and in an alloy it also counts how the atoms share the space.", "Our own script averages the atoms' charges, and gives any maximum of the density on a bond between two like atoms of a non-metal or metalloid to those atoms.", "Electrons between the atoms, as in an electride, count as an atom's unless the density has a maximum there.", "The remaining notes are on the crystal's structure and ground state.", "r²SCAN puts the magnetic metals Cr, Fe and Co too low in energy beside many of their compounds, so one that has been made can seem unstable, most of all where that element is among its competing phases.", "r²SCAN can give a metal moments that are too large, or that the real one lacks, and can choose the wrong order."], "caution": "The crystal's structure or ground state is in some doubt; see the notes after the results.", "structure": {"cell": {"a": 5.16, "c": 6.766}, "sites": [["La", "1a", 0, 0, 0], ["La", "1b", 0, 0, 0.5], ["Co", "2c", "1/3", "2/3", 0], ["Co", "6i", 0.5, 0, 0.2888], ["B", "2d", "1/3", "2/3", 0.5]], "relaxed_in": "r²SCAN", "starting_structure": "a calculated one from the Materials Project"}, "values": {"mean_charges_e": {"La": 1.36, "Co": -0.21, "B": -0.53}, "mean_basin_volumes_Å3": {"La": 18.8, "Co": 12.7, "B": 8.5}}, "ground_state": {"method": "r²SCAN", "program": "our DFT code", "energy_above_hull_meV_per_atom": 96, "magnetic_order": "ferromagnetic"}, "notes_on_the_results": {"notes": ["The remaining notes are on the crystal's structure and ground state.", "A distortion to a lower symmetry strains the crystal by up to 1.4% and shifts atoms by up to 0.03 Å, which is averaged out in the structure that is given."]}, "run_times": {"this_property": ["Our DFT code, r²SCAN single point with Bader charges (12 atoms, 800 k-points, spin-polarised): 86 s on 16 vCPUs (AMD EPYC)."]}}